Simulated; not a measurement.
{"formula": "Y5ScAg6", "space_group": "Cmmm", "property": "plasma frequency and Fermi velocity", "method": {"name": "r²SCAN", "program": "The DFT code and BoltzTraP2 26.3.1", "known_error": "In our tests on 28 metals, its plasma frequencies missed the measured ones by 13% in the median and were mostly too high, most of all in the magnets Fe and FeSn, at 1.7 and 2.6 times the measured."}, "notes": ["BoltzTraP2 interpolated the bands from 847 irreducible k-points. The sums over the Fermi surface are at 300 K, without spin–orbit coupling. The plasma frequency is Drude's, unscreened. All electrons are taken to have one mean free path λ, which isn't calculated. Correlations that make electrons heavier are left out."], "structure": {"cell": {"a": 5.074, "b": 15.24, "c": 7.186}, "sites": [["Y", "2a", 0, 0, 0], ["Y", "4i", 0, 0.3314, 0], ["Y", "4j", 0, 0.3348, 0.5], ["Sc", "2d", 0, 0, 0.5], ["Ag", "4l", 0, 0.5, 0.2595], ["Ag", "8n", 0, 0.1612, 0.2583]], "relaxed_in": "r²SCAN", "starting_structure": "a calculated one from the Alexandria database"}, "values": {"plasma_frequency_eV": 4.47, "rms_fermi_velocity_1e5_m_per_s": 5.5, "resistivity_times_mean_free_path_1e-16_ohm_m2": 14.2, "lowest_plasma_frequency_eV": 4.42, "highest_plasma_frequency_eV": 4.55, "resistivity_times_mean_free_path_along_best_axis_1e-16_ohm_m2": 13.7, "resistivity_times_mean_free_path_along_worst_axis_1e-16_ohm_m2": 14.9}, "ground_state": {"method": "r²SCAN", "program": "dft", "energy_above_hull_meV_per_atom": 8, "magnetic_order": "none"}, "notes_on_the_results": {"notes": ["The plasma frequency is 4.55 eV along b, 4.44 along a and 4.42 along c, with a root mean square of 4.47. On their own k-mesh, these sums have 0.58 states per eV and atom at the Fermi level.", "The resistivity times λ is 13.7 × 10⁻¹⁶ Ω m² along b, 14.1 along a and 14.9 along c, with a harmonic mean of 14.2."]}, "run_times": {"this_property": ["r²SCAN single point with band energies, 7 runs (12 atoms, 160 k-points): from 11 s (bands at 60 k-points) to 44 s (bands at 847 k-points) on 16 vCPUs (AMD EPYC), summing to 2.8 min.", "BoltzTraP2, band interpolation and Boltzmann transport, 4 runs (12 atoms, 11 bands): from 4 s (60 irreducible k-points) to 11 s (847 irreducible k-points) on 4 vCPUs (AMD EPYC), summing to 29 s.", "Together these used 47 vCPU-minutes."]}}